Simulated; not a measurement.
{"series": "insertion in a surface bond, as the face changes (reaction: GeCl₂(g) + Cl* → GeCl₃*; crystal: Si; cover of the other sites: Cl; at a surface Si atom)", "what_changes": "the face", "about": "These values are gathered from the members' own records, and the series may have further members that aren't given here. A pair of members is compared in the methods that have both. The methods disagree on it if two put it in opposite orders, each by more than any stated margin, and it's otherwise too close to tell if one is within that margin. Signs are counted likewise. A percentage is null where the mean size is within the margin. Agreement between methods doesn't show that they're right.", "quantities": [{"quantity": "the barrier from the lowest earlier minimum on the surface to the saddle, in eV", "methods_and_checks": ["Plane-wave PAW DFT on slabs in VASP 6.6.1, with no zero-point terms. A learned potential proposed the structures, r²SCAN+rVV10 converged them, and any other method is a single point on those. This sort of step hasn't been checked against measurements. Where 17 of our saddles' energies from the gas were set against experiments, mostly for small molecules on silicon and metals, r²SCAN+rVV10 was off by 0.38 eV on average (70% of their mean size), and too low in 16. On the same structures the error was 0.30 eV (55%) in rev-vdW-DF2, 0.28 eV (51%) in RPBE. These checks, and any counts of repeated searches, are from calculations in our DFT code, another code. On our DFT code's structures for 81 cases, VASP's barriers and energies differed from that code's by a mean 0.016 eV in r²SCAN+rVV10 (1.4% of their mean size), by 0.009 eV or less in HSE06-D3(BJ) and RPBE (under 1%), and by 0.031 eV in rev-vdW-DF2 (3%). In the 38 quickest of 64 cases that were repeated whole, r²SCAN+rVV10's values differed by a median 0.013 eV (1%). But three of those searches ended with another path or site, and had values up to fourfold, or 1.5 eV, apart. RPBE has no dispersion term, so can put a state that dispersion binds, as it does a large adsorbed molecule, far too high. The methods' agreement is therefore also counted without it. A value “on a cluster” is a hybrid's on the slab, corrected to the named method on a cluster that is cut from it, and so isn't independent of that hybrid's."], "members": [{"member": "(001)-2×1", "r²SCAN+rVV10": 0.84, "CCSD(T) on a cluster": 1.06, "HSE06-D3(BJ)": 0.9, "rev-vdW-DF2": 0.87, "RPBE": 1.43, "ωB97M-V on a cluster": 1.11}, {"member": "(111)", "r²SCAN+rVV10": 1.45, "CCSD(T) on a cluster": 1.69, "HSE06-D3(BJ)": 1.5, "rev-vdW-DF2": 1.44, "RPBE": 2.12, "ωB97M-V on a cluster": 1.71}], "agreement": {"margin": 0.03, "all methods but CCSD(T) on a cluster and RPBE and ωB97M-V on a cluster": {"on_each_member's_sign": {"agree": 2, "disagree": 0}, "on_each_pair's_order": {"agree": 1, "disagree": 0}}, "all methods": {"on_each_member's_sign": {"agree": 2, "disagree": 0}, "on_each_pair's_order": {"agree": 1, "disagree": 0}}, "HSE06-D3(BJ) against r²SCAN+rVV10": {"on_each_member's_sign": {"agree": 2, "disagree": 0}, "on_each_pair's_order": {"agree": 1, "disagree": 0}, "mean_difference": 0.055, "mean_absolute_difference_as_percent_of_the_mean_size": 4.8, "mean_absolute_difference_in_changes_between_members_as_percent_of_their_mean_size": 1.6}, "rev-vdW-DF2 against r²SCAN+rVV10": {"on_each_member's_sign": {"agree": 2, "disagree": 0}, "on_each_pair's_order": {"agree": 1, "disagree": 0}, "mean_difference": 0.01, "mean_absolute_difference_as_percent_of_the_mean_size": 1.7, "mean_absolute_difference_in_changes_between_members_as_percent_of_their_mean_size": 6.6}, "CCSD(T) on a cluster against r²SCAN+rVV10": {"on_each_member's_sign": {"agree": 2, "disagree": 0}, "on_each_pair's_order": {"agree": 1, "disagree": 0}, "mean_difference": 0.23, "mean_absolute_difference_as_percent_of_the_mean_size": 20.1, "mean_absolute_difference_in_changes_between_members_as_percent_of_their_mean_size": 3.3}, "RPBE against r²SCAN+rVV10": {"on_each_member's_sign": {"agree": 2, "disagree": 0}, "on_each_pair's_order": {"agree": 1, "disagree": 0}, "mean_difference": 0.63, "mean_absolute_difference_as_percent_of_the_mean_size": 55.0, "mean_absolute_difference_in_changes_between_members_as_percent_of_their_mean_size": 13.1}, "ωB97M-V on a cluster against r²SCAN+rVV10": {"on_each_member's_sign": {"agree": 2, "disagree": 0}, "on_each_pair's_order": {"agree": 1, "disagree": 0}, "mean_difference": 0.265, "mean_absolute_difference_as_percent_of_the_mean_size": 23.1, "mean_absolute_difference_in_changes_between_members_as_percent_of_their_mean_size": 1.6}}}, {"quantity": "the largest rise on the whole way from the reactants to the products, any desorption included, in eV", "methods_and_checks": ["Plane-wave PAW DFT on slabs in VASP 6.6.1, with no zero-point terms. A learned potential proposed the structures, r²SCAN+rVV10 converged them, and any other method is a single point on those. This sort of step hasn't been checked against measurements. Where 17 of our saddles' energies from the gas were set against experiments, mostly for small molecules on silicon and metals, r²SCAN+rVV10 was off by 0.38 eV on average (70% of their mean size), and too low in 16. On the same structures the error was 0.30 eV (55%) in rev-vdW-DF2, 0.28 eV (51%) in RPBE. These checks, and any counts of repeated searches, are from calculations in our DFT code, another code. On our DFT code's structures for 81 cases, VASP's barriers and energies differed from that code's by a mean 0.016 eV in r²SCAN+rVV10 (1.4% of their mean size), by 0.009 eV or less in HSE06-D3(BJ) and RPBE (under 1%), and by 0.031 eV in rev-vdW-DF2 (3%). In the 38 quickest of 64 cases that were repeated whole, r²SCAN+rVV10's values differed by a median 0.013 eV (1%). But three of those searches ended with another path or site, and had values up to fourfold, or 1.5 eV, apart. RPBE has no dispersion term, so can put a state that dispersion binds, as it does a large adsorbed molecule, far too high. The methods' agreement is therefore also counted without it. A value “on a cluster” is a hybrid's on the slab, corrected to the named method on a cluster that is cut from it, and so isn't independent of that hybrid's."], "members": [{"member": "(001)-2×1", "r²SCAN+rVV10": 0.84, "CCSD(T) on a cluster": 1.06, "HSE06-D3(BJ)": 0.9, "rev-vdW-DF2": 0.87, "RPBE": 1.58, "ωB97M-V on a cluster": 1.11}, {"member": "(111)", "r²SCAN+rVV10": 1.45, "CCSD(T) on a cluster": 1.69, "HSE06-D3(BJ)": 1.5, "rev-vdW-DF2": 1.44, "RPBE": 2.26, "ωB97M-V on a cluster": 1.71}], "agreement": {"margin": 0.03, "all methods but CCSD(T) on a cluster and RPBE and ωB97M-V on a cluster": {"on_each_member's_sign": {"agree": 2, "disagree": 0}, "on_each_pair's_order": {"agree": 1, "disagree": 0}}, "all methods": {"on_each_member's_sign": {"agree": 2, "disagree": 0}, "on_each_pair's_order": {"agree": 1, "disagree": 0}}, "HSE06-D3(BJ) against r²SCAN+rVV10": {"on_each_member's_sign": {"agree": 2, "disagree": 0}, "on_each_pair's_order": {"agree": 1, "disagree": 0}, "mean_difference": 0.055, "mean_absolute_difference_as_percent_of_the_mean_size": 4.8, "mean_absolute_difference_in_changes_between_members_as_percent_of_their_mean_size": 1.6}, "rev-vdW-DF2 against r²SCAN+rVV10": {"on_each_member's_sign": {"agree": 2, "disagree": 0}, "on_each_pair's_order": {"agree": 1, "disagree": 0}, "mean_difference": 0.01, "mean_absolute_difference_as_percent_of_the_mean_size": 1.7, "mean_absolute_difference_in_changes_between_members_as_percent_of_their_mean_size": 6.6}, "CCSD(T) on a cluster against r²SCAN+rVV10": {"on_each_member's_sign": {"agree": 2, "disagree": 0}, "on_each_pair's_order": {"agree": 1, "disagree": 0}, "mean_difference": 0.23, "mean_absolute_difference_as_percent_of_the_mean_size": 20.1, "mean_absolute_difference_in_changes_between_members_as_percent_of_their_mean_size": 3.3}, "RPBE against r²SCAN+rVV10": {"on_each_member's_sign": {"agree": 2, "disagree": 0}, "on_each_pair's_order": {"agree": 1, "disagree": 0}, "mean_difference": 0.775, "mean_absolute_difference_as_percent_of_the_mean_size": 67.7, "mean_absolute_difference_in_changes_between_members_as_percent_of_their_mean_size": 11.5}, "ωB97M-V on a cluster against r²SCAN+rVV10": {"on_each_member's_sign": {"agree": 2, "disagree": 0}, "on_each_pair's_order": {"agree": 1, "disagree": 0}, "mean_difference": 0.265, "mean_absolute_difference_as_percent_of_the_mean_size": 23.1, "mean_absolute_difference_in_changes_between_members_as_percent_of_their_mean_size": 1.6}}}, {"quantity": "the saddle's energy from the gas, in eV", "methods_and_checks": ["Plane-wave PAW DFT on slabs in VASP 6.6.1, with no zero-point terms. A learned potential proposed the structures, r²SCAN+rVV10 converged them, and any other method is a single point on those. This sort of step hasn't been checked against measurements. Where 17 of our saddles' energies from the gas were set against experiments, mostly for small molecules on silicon and metals, r²SCAN+rVV10 was off by 0.38 eV on average (70% of their mean size), and too low in 16. On the same structures the error was 0.30 eV (55%) in rev-vdW-DF2, 0.28 eV (51%) in RPBE. These checks, and any counts of repeated searches, are from calculations in our DFT code, another code. On our DFT code's structures for 81 cases, VASP's barriers and energies differed from that code's by a mean 0.016 eV in r²SCAN+rVV10 (1.4% of their mean size), by 0.009 eV or less in HSE06-D3(BJ) and RPBE (under 1%), and by 0.031 eV in rev-vdW-DF2 (3%). In the 38 quickest of 64 cases that were repeated whole, r²SCAN+rVV10's values differed by a median 0.013 eV (1%). But three of those searches ended with another path or site, and had values up to fourfold, or 1.5 eV, apart. RPBE has no dispersion term, so can put a state that dispersion binds, as it does a large adsorbed molecule, far too high. The methods' agreement is therefore also counted without it. A value “on a cluster” is a hybrid's on the slab, corrected to the named method on a cluster that is cut from it, and so isn't independent of that hybrid's."], "members": [{"member": "(001)-2×1", "r²SCAN+rVV10": 0.5, "CCSD(T) on a cluster": 0.68, "HSE06-D3(BJ)": 0.46, "rev-vdW-DF2": 0.56, "RPBE": 1.58, "ωB97M-V on a cluster": 0.71}, {"member": "(111)", "r²SCAN+rVV10": 1.13, "CCSD(T) on a cluster": 1.33, "HSE06-D3(BJ)": 1.11, "rev-vdW-DF2": 1.14, "RPBE": 2.26, "ωB97M-V on a cluster": 1.34}], "agreement": {"margin": 0.03, "all methods but CCSD(T) on a cluster and RPBE and ωB97M-V on a cluster": {"on_each_member's_sign": {"agree": 2, "disagree": 0}, "on_each_pair's_order": {"agree": 1, "disagree": 0}}, "all methods": {"on_each_member's_sign": {"agree": 2, "disagree": 0}, "on_each_pair's_order": {"agree": 1, "disagree": 0}}, "HSE06-D3(BJ) against r²SCAN+rVV10": {"on_each_member's_sign": {"agree": 2, "disagree": 0}, "on_each_pair's_order": {"agree": 1, "disagree": 0}, "mean_difference": -0.03, "mean_absolute_difference_as_percent_of_the_mean_size": 3.7, "mean_absolute_difference_in_changes_between_members_as_percent_of_their_mean_size": 3.2}, "rev-vdW-DF2 against r²SCAN+rVV10": {"on_each_member's_sign": {"agree": 2, "disagree": 0}, "on_each_pair's_order": {"agree": 1, "disagree": 0}, "mean_difference": 0.035, "mean_absolute_difference_as_percent_of_the_mean_size": 4.3, "mean_absolute_difference_in_changes_between_members_as_percent_of_their_mean_size": 7.9}, "CCSD(T) on a cluster against r²SCAN+rVV10": {"on_each_member's_sign": {"agree": 2, "disagree": 0}, "on_each_pair's_order": {"agree": 1, "disagree": 0}, "mean_difference": 0.19, "mean_absolute_difference_as_percent_of_the_mean_size": 23.3, "mean_absolute_difference_in_changes_between_members_as_percent_of_their_mean_size": 3.2}, "RPBE against r²SCAN+rVV10": {"on_each_member's_sign": {"agree": 2, "disagree": 0}, "on_each_pair's_order": {"agree": 1, "disagree": 0}, "mean_difference": 1.1, "mean_absolute_difference_as_percent_of_the_mean_size": 135.6, "mean_absolute_difference_in_changes_between_members_as_percent_of_their_mean_size": 7.9}, "ωB97M-V on a cluster against r²SCAN+rVV10": {"on_each_member's_sign": {"agree": 2, "disagree": 0}, "on_each_pair's_order": {"agree": 1, "disagree": 0}, "mean_difference": 0.21, "mean_absolute_difference_as_percent_of_the_mean_size": 25.8, "mean_absolute_difference_in_changes_between_members_as_percent_of_their_mean_size": 0.0}}}, {"quantity": "the adsorption energy, in eV", "methods_and_checks": ["Plane-wave PAW DFT on slabs in VASP 6.6.1, with no zero-point terms. A learned potential proposed the structures, r²SCAN+rVV10 converged them, and any other method is a single point on those. This sort of step hasn't been checked against measurements. Where 17 of our saddles' energies from the gas were set against experiments, mostly for small molecules on silicon and metals, r²SCAN+rVV10 was off by 0.38 eV on average (70% of their mean size), and too low in 16. On the same structures the error was 0.30 eV (55%) in rev-vdW-DF2, 0.28 eV (51%) in RPBE. These checks, and any counts of repeated searches, are from calculations in our DFT code, another code. On our DFT code's structures for 81 cases, VASP's barriers and energies differed from that code's by a mean 0.016 eV in r²SCAN+rVV10 (1.4% of their mean size), by 0.009 eV or less in HSE06-D3(BJ) and RPBE (under 1%), and by 0.031 eV in rev-vdW-DF2 (3%). In the 38 quickest of 64 cases that were repeated whole, r²SCAN+rVV10's values differed by a median 0.013 eV (1%). But three of those searches ended with another path or site, and had values up to fourfold, or 1.5 eV, apart. RPBE has no dispersion term, so can put a state that dispersion binds, as it does a large adsorbed molecule, far too high. The methods' agreement is therefore also counted without it. A value “on a cluster” is a hybrid's on the slab, corrected to the named method on a cluster that is cut from it, and so isn't independent of that hybrid's."], "members": [{"member": "(001)-2×1", "r²SCAN+rVV10": -0.35, "CCSD(T) on a cluster": -0.37, "HSE06-D3(BJ)": -0.44, "rev-vdW-DF2": -0.31, "RPBE": 0.15, "ωB97M-V on a cluster": -0.4}, {"member": "(111)", "r²SCAN+rVV10": -0.32, "CCSD(T) on a cluster": -0.36, "HSE06-D3(BJ)": -0.39, "rev-vdW-DF2": -0.3, "RPBE": 0.14, "ωB97M-V on a cluster": -0.37}], "agreement": {"margin": 0.03, "all methods but CCSD(T) on a cluster and RPBE and ωB97M-V on a cluster": {"on_each_member's_sign": {"agree": 2, "disagree": 0}, "on_each_pair's_order": {"agree": 0, "disagree": 0, "too_close_to_tell": 1}}, "all methods": {"on_each_member's_sign": {"agree": 0, "disagree": 2}, "on_each_pair's_order": {"agree": 0, "disagree": 0, "too_close_to_tell": 1}}, "HSE06-D3(BJ) against r²SCAN+rVV10": {"on_each_member's_sign": {"agree": 2, "disagree": 0}, "on_each_pair's_order": {"agree": 0, "disagree": 0, "too_close_to_tell": 1}, "mean_difference": -0.08, "mean_absolute_difference_as_percent_of_the_mean_size": 23.9, "mean_absolute_difference_in_changes_between_members_as_percent_of_their_mean_size": null}, "rev-vdW-DF2 against r²SCAN+rVV10": {"on_each_member's_sign": {"agree": 2, "disagree": 0}, "on_each_pair's_order": {"agree": 0, "disagree": 0, "too_close_to_tell": 1}, "mean_difference": 0.03, "mean_absolute_difference_as_percent_of_the_mean_size": 9.0, "mean_absolute_difference_in_changes_between_members_as_percent_of_their_mean_size": null}, "CCSD(T) on a cluster against r²SCAN+rVV10": {"on_each_member's_sign": {"agree": 2, "disagree": 0}, "on_each_pair's_order": {"agree": 0, "disagree": 0, "too_close_to_tell": 1}, "mean_difference": -0.03, "mean_absolute_difference_as_percent_of_the_mean_size": 9.0, "mean_absolute_difference_in_changes_between_members_as_percent_of_their_mean_size": null}, "RPBE against r²SCAN+rVV10": {"on_each_member's_sign": {"agree": 0, "disagree": 2}, "on_each_pair's_order": {"agree": 0, "disagree": 0, "too_close_to_tell": 1}, "mean_difference": 0.48, "mean_absolute_difference_as_percent_of_the_mean_size": 143.3, "mean_absolute_difference_in_changes_between_members_as_percent_of_their_mean_size": null}, "ωB97M-V on a cluster against r²SCAN+rVV10": {"on_each_member's_sign": {"agree": 2, "disagree": 0}, "on_each_pair's_order": {"agree": 0, "disagree": 0, "too_close_to_tell": 1}, "mean_difference": -0.05, "mean_absolute_difference_as_percent_of_the_mean_size": 14.9, "mean_absolute_difference_in_changes_between_members_as_percent_of_their_mean_size": null}}}, {"quantity": "the reaction energy, in eV", "methods_and_checks": ["Plane-wave PAW DFT on slabs in VASP 6.6.1, with no zero-point terms. A learned potential proposed the structures, r²SCAN+rVV10 converged them, and any other method is a single point on those. This sort of step hasn't been checked against measurements. Where 17 of our saddles' energies from the gas were set against experiments, mostly for small molecules on silicon and metals, r²SCAN+rVV10 was off by 0.38 eV on average (70% of their mean size), and too low in 16. On the same structures the error was 0.30 eV (55%) in rev-vdW-DF2, 0.28 eV (51%) in RPBE. These checks, and any counts of repeated searches, are from calculations in our DFT code, another code. On our DFT code's structures for 81 cases, VASP's barriers and energies differed from that code's by a mean 0.016 eV in r²SCAN+rVV10 (1.4% of their mean size), by 0.009 eV or less in HSE06-D3(BJ) and RPBE (under 1%), and by 0.031 eV in rev-vdW-DF2 (3%). In the 38 quickest of 64 cases that were repeated whole, r²SCAN+rVV10's values differed by a median 0.013 eV (1%). But three of those searches ended with another path or site, and had values up to fourfold, or 1.5 eV, apart. RPBE has no dispersion term, so can put a state that dispersion binds, as it does a large adsorbed molecule, far too high. The methods' agreement is therefore also counted without it. A value “on a cluster” is a hybrid's on the slab, corrected to the named method on a cluster that is cut from it, and so isn't independent of that hybrid's."], "members": [{"member": "(001)-2×1", "r²SCAN+rVV10": -0.38, "CCSD(T) on a cluster": -0.36, "HSE06-D3(BJ)": -0.48, "rev-vdW-DF2": -0.1, "RPBE": 1.04, "ωB97M-V on a cluster": -0.25}, {"member": "(111)", "r²SCAN+rVV10": 0.39, "CCSD(T) on a cluster": 0.44, "HSE06-D3(BJ)": 0.3, "rev-vdW-DF2": 0.58, "RPBE": 1.45, "ωB97M-V on a cluster": 0.58}], "agreement": {"margin": 0.03, "all methods but CCSD(T) on a cluster and RPBE and ωB97M-V on a cluster": {"on_each_member's_sign": {"agree": 2, "disagree": 0}, "on_each_pair's_order": {"agree": 1, "disagree": 0}}, "all methods": {"on_each_member's_sign": {"agree": 1, "disagree": 1}, "on_each_pair's_order": {"agree": 1, "disagree": 0}}, "HSE06-D3(BJ) against r²SCAN+rVV10": {"on_each_member's_sign": {"agree": 2, "disagree": 0}, "on_each_pair's_order": {"agree": 1, "disagree": 0}, "mean_difference": -0.095, "mean_absolute_difference_as_percent_of_the_mean_size": 24.7, "mean_absolute_difference_in_changes_between_members_as_percent_of_their_mean_size": 1.3}, "rev-vdW-DF2 against r²SCAN+rVV10": {"on_each_member's_sign": {"agree": 2, "disagree": 0}, "on_each_pair's_order": {"agree": 1, "disagree": 0}, "mean_difference": 0.235, "mean_absolute_difference_as_percent_of_the_mean_size": 61.0, "mean_absolute_difference_in_changes_between_members_as_percent_of_their_mean_size": 11.7}, "CCSD(T) on a cluster against r²SCAN+rVV10": {"on_each_member's_sign": {"agree": 2, "disagree": 0}, "on_each_pair's_order": {"agree": 1, "disagree": 0}, "mean_difference": 0.035, "mean_absolute_difference_as_percent_of_the_mean_size": 9.1, "mean_absolute_difference_in_changes_between_members_as_percent_of_their_mean_size": 3.9}, "RPBE against r²SCAN+rVV10": {"on_each_member's_sign": {"agree": 1, "disagree": 1}, "on_each_pair's_order": {"agree": 1, "disagree": 0}, "mean_difference": 1.24, "mean_absolute_difference_as_percent_of_the_mean_size": 322.1, "mean_absolute_difference_in_changes_between_members_as_percent_of_their_mean_size": 46.8}, "ωB97M-V on a cluster against r²SCAN+rVV10": {"on_each_member's_sign": {"agree": 2, "disagree": 0}, "on_each_pair's_order": {"agree": 1, "disagree": 0}, "mean_difference": 0.16, "mean_absolute_difference_as_percent_of_the_mean_size": 41.6, "mean_absolute_difference_in_changes_between_members_as_percent_of_their_mean_size": 7.8}}}]}